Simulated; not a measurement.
{"material": "amorphous Si₀.₇Hf₀.₃O₂ on SiGe", "family": "amorphous insulators on silicon, germanium and other cubic channels", "design": {"channel": "SiGe", "host": "Si", "guest": "Hf", "share": 0.3, "nitrogen": 0}, "what": "one cell of amorphous Si₀.₇Hf₀.₃O₂", "formula": "Hf11O74Si26", "method": "Quenched from the melt with the learned potential PET-MAD, which also gave the vibrations, and relaxed with its cell in r²SCAN (our DFT code). The gap with vibrations is from one snapshot, so its difference from the gap at rest is noisy. A gap is at Γ. It passes over one filled level for every 20 anions, and up to as many empty ones that are spread over fewer than ten atoms. The optical permittivity is from r²SCAN in VASP.", "check_against_measurements": {"summary": "This method failed its check, against internal photoemission from one group on 12 channels and photoemission from seven groups on silicon. Between channels, a change in the insulator's conduction edge over the channel's valence edge was 0.68 eV off (root mean square), where 0.5 was allowed and predicting no change gives 0.70. A change of insulator was 0.69 eV off for electrons, against 0.64, and 0.87 for holes, against 0.92. Without silica, both were about twice as far off as predicting no change. Against internal photoemission, the conduction edges of insulators other than silica lay 0.5 eV too low on silicon, on average, and 0.5 eV too high on germanium. Barriers for holes were 0.7 eV too high on average, and Al₂O₃'s and HfO₂'s on silicon 0.9 to 2.3 eV too high. Nine of the alloy channels weren't compared, SiGe among them. The channel's gap, which the barrier for electrons subtracts, is unchecked, as are the density, the permittivity and the bonds.", "properties": {}}, "caveats": ["By our own rule, a cell is partly crystallised if its cations' strongest Bragg peak is over half a perfect crystal's. Glassy ones have 0.15 to 0.4 of it, and some lie between.", "The hybrid's gaps of these glasses can miss those of real films by about 2 eV either way. Silica's is 9.9 eV against a measured 8.9 (Afanas'ev and Stesmans, 2000)."], "quench_ps": 13.8, "partly_crystallised": false, "density_g_cm3": 3.711, "optical_permittivity_zz": 2.464, "gap_ev": {"r2scan": 5.159, "hse06": 6.268, "dielectric_dependent_pbe0": 8.341, "dielectric_dependent_pbe0_with_vibrations": 8.177}, "cations": {"Hf": {"anions_around": 5.091, "median_bond_angstrom": 2.006}, "Si": {"anions_around": 4.0, "median_bond_angstrom": 1.62}}, "largest_force_left_ev_angstrom": 0.044, "structure_from_learned_potential": {"lattice_angstrom": [[12.047, 0.0, 0.0], [0.0, 12.047, 0.0], [0.0, 0.0, 12.047]], "sites_fractional": [["Hf", 0.921, 0.1424, 0.1593], ["O", 0.9269, 0.0836, 0.7759], ["Si", 0.1526, 0.7306, 0.0699], ["O", 0.7505, 0.2793, 0.4295], ["O", 0.0088, 0.2748, 0.1883], ["Hf", 0.0968, 0.0158, 0.3619], ["Hf", 0.4993, 0.5721, 0.6804], ["O", 0.9454, 0.5081, 0.2045], ["O", 0.1285, 0.4768, 0.8476], ["O", 0.5803, 0.016, 0.1927], ["O", 0.6846, 0.2549, 0.8514], ["Si", 0.1945, 0.5119, 0.9578], ["Si", 0.4441, 0.4115, 0.9429], ["O", 0.7577, 0.7544, 0.634], ["O", 0.666, 0.5717, 0.7136], ["O", 0.9866, 0.9147, 0.6403], ["O", 0.3118, 0.2753, 0.5184], ["O", 0.4464, 0.6819, 0.78], ["O", 0.0177, 0.8809, 0.4171], ["Hf", 0.3131, 0.5242, 0.3316], ["O", 0.9286, 0.9489, 0.9485], ["O", 0.423, 0.4358, 0.6238], ["Hf", 0.3902, 0.9967, 0.2813], ["Si", 0.6988, 0.7434, 0.2901], ["O", 0.6338, 0.1594, 0.038], ["O", 0.1949, 0.5761, 0.6609], ["O", 0.4292, 0.2795, 0.9231], ["O", 0.9032, 0.1554, 0.9946], ["O", 0.4347, 0.6968, 0.0238], ["O", 0.6032, 0.6517, 0.318], ["Si", 0.7725, 0.6029, 0.9361], ["Si", 0.6492, 0.138, 0.9061], ["O", 0.7438, 0.0464, 0.8911], ["O", 0.681, 0.0354, 0.4291], ["O", 0.1436, 0.7731, 0.5676], ["Si", 0.7821, 0.6481, 0.7081], ["Si", 0.6376, 0.1388, 0.1691], ["O", 0.6477, 0.6454, 0.954], ["Si", 0.9593, 0.5056, 0.5739], ["O", 0.1415, 0.0075, 0.9886], ["O", 0.5043, 0.4288, 0.0633], ["O", 0.0417, 0.5874, 0.5059], ["Si", 0.8975, 0.0151, 0.6625], ["Hf", 0.8105, 0.1286, 0.4191], ["O", 0.1814, 0.1943, 0.3461], ["O", 0.8851, 0.4322, 0.4913], ["Hf", 0.1632, 0.3039, 0.2152], ["Si", 0.0337, 0.9425, 0.0311], ["Si", 0.8261, 0.5657, 0.1767], ["Si", 0.6867, 0.8645, 0.6731], ["O", 0.4955, 0.9214, 0.3877], ["Si", 0.3065, 0.2347, 0.3917], ["O", 0.5617, 0.8905, 0.0027], ["O", 0.725, 0.4752, 0.1875], ["Si", 0.6148, 0.9195, 0.445], ["Si", 0.3491, 0.3258, 0.6372], ["Si", 0.0731, 0.531, 0.1772], ["O", 0.374, 0.0461, 0.1228], ["Si", 0.074, 0.8876, 0.5408], ["O", 0.3943, 0.1424, 0.3597], ["O", 0.4884, 0.4819, 0.3398], ["O", 0.26, 0.7972, 0.1115], ["O", 0.5347, 0.1037, 0.8454], ["O", 0.1245, 0.4642, 0.0674], ["O", 0.9514, 0.1065, 0.3307], ["O", 0.006, 0.9979, 0.1528], ["O", 0.6693, 0.8128, 0.1785], ["O", 0.2373, 0.3596, 0.7042], ["O", 0.2284, 0.2413, 0.0857], ["O", 0.6766, 0.4835, 0.4456], ["O", 0.4536, 0.8395, 0.189], ["O", 0.1018, 0.6596, 0.1727], ["O", 0.8075, 0.6686, 0.2623], ["Si", 0.5704, 0.8915, 0.133], ["O", 0.8899, 0.0984, 0.5576], ["O", 0.3146, 0.3493, 0.3138], ["Si", 0.5739, 0.5641, 0.4153], ["O", 0.1488, 0.9994, 0.5176], ["O", 0.7756, 0.9634, 0.6807], ["O", 0.0563, 0.8113, 0.0332], ["O", 0.8761, 0.5746, 0.651], ["O", 0.8399, 0.6131, 0.0516], ["O", 0.7768, 0.4739, 0.8957], ["O", 0.7635, 0.1356, 0.2202], ["O", 0.4182, 0.2332, 0.7061], ["O", 0.2529, 0.6077, 0.4546], ["O", 0.5806, 0.2489, 0.2234], ["O", 0.8241, 0.6745, 0.8335], ["O", 0.5995, 0.8915, 0.5752], ["Hf", 0.5397, 0.7542, 0.9026], ["Si", 0.3786, 0.737, 0.1348], ["O", 0.2343, 0.9614, 0.295], ["O", 0.3538, 0.634, 0.2211], ["O", 0.5214, 0.4532, 0.836], ["O", 0.0352, 0.428, 0.6544], ["Si", 0.1499, 0.4603, 0.7163], ["O", 0.5157, 0.6183, 0.5207], ["Si", 0.757, 0.3895, 0.5035], ["Hf", 0.2698, 0.0996, 0.0164], ["Si", 0.159, 0.6418, 0.5467], ["Hf", 0.6816, 0.4009, 0.7885], ["O", 0.6243, 0.8352, 0.7855], ["O", 0.723, 0.3695, 0.6315], ["O", 0.3199, 0.1082, 0.8619], ["O", 0.7029, 0.8267, 0.3931], ["Hf", 0.5776, 0.409, 0.2048], ["O", 0.1545, 0.4735, 0.2704], ["O", 0.1886, 0.6449, 0.9724], ["Si", 0.877, 0.0631, 0.8995], ["Si", 0.4255, 0.1801, 0.8292], ["O", 0.3216, 0.4687, 0.9501]]}, "structure_after_r2scan": {"lattice_angstrom": [[12.107, -0.004, -0.067], [-0.004, 12.079, -0.064], [-0.067, -0.064, 11.867]], "sites_fractional": [["Hf", 0.922, 0.1456, 0.1633], ["O", 0.9314, 0.0793, 0.78], ["Si", 0.151, 0.7295, 0.0744], ["O", 0.7483, 0.2774, 0.4292], ["O", 0.0075, 0.2787, 0.1897], ["Hf", 0.0974, 0.0159, 0.3561], ["Hf", 0.5001, 0.5731, 0.6809], ["O", 0.9469, 0.5098, 0.2104], ["O", 0.1269, 0.4709, 0.8506], ["O", 0.5784, 0.0171, 0.1957], ["O", 0.686, 0.2577, 0.8555], ["Si", 0.194, 0.5097, 0.9611], ["Si", 0.4431, 0.4116, 0.9424], ["O", 0.7568, 0.752, 0.6323], ["O", 0.6665, 0.5719, 0.7149], ["O", 0.9884, 0.9139, 0.6368], ["O", 0.3076, 0.2836, 0.5092], ["O", 0.4464, 0.6834, 0.7796], ["O", 0.0193, 0.881, 0.4101], ["Hf", 0.3134, 0.5228, 0.3331], ["O", 0.925, 0.949, 0.9566], ["O", 0.4213, 0.4394, 0.6195], ["Hf", 0.3893, 0.997, 0.2806], ["Si", 0.6964, 0.7422, 0.2908], ["O", 0.6289, 0.1556, 0.037], ["O", 0.1896, 0.5784, 0.6662], ["O", 0.4268, 0.2804, 0.9183], ["O", 0.9024, 0.1563, 0.997], ["O", 0.4369, 0.6942, 0.026], ["O", 0.602, 0.6483, 0.3134], ["Si", 0.7741, 0.6052, 0.9388], ["Si", 0.6489, 0.1392, 0.9035], ["O", 0.7438, 0.0484, 0.8887], ["O", 0.6823, 0.0331, 0.4304], ["O", 0.1439, 0.7733, 0.5645], ["Si", 0.7824, 0.6471, 0.7079], ["Si", 0.6369, 0.1382, 0.1699], ["O", 0.6501, 0.6473, 0.9582], ["Si", 0.9589, 0.5058, 0.5717], ["O", 0.142, 0.999, 0.9805], ["O", 0.5055, 0.4275, 0.0644], ["O", 0.0411, 0.5869, 0.504], ["Si", 0.8999, 0.0123, 0.6637], ["Hf", 0.8094, 0.1279, 0.4205], ["O", 0.1838, 0.1941, 0.3354], ["O", 0.883, 0.4325, 0.4879], ["Hf", 0.1629, 0.3061, 0.2047], ["Si", 0.0355, 0.9422, 0.0337], ["Si", 0.8281, 0.5665, 0.1803], ["Si", 0.6894, 0.8622, 0.6757], ["O", 0.4934, 0.9245, 0.3914], ["Si", 0.3074, 0.237, 0.3819], ["O", 0.5575, 0.8927, 0.003], ["O", 0.7283, 0.4751, 0.1864], ["Si", 0.613, 0.9201, 0.4483], ["Si", 0.3475, 0.3297, 0.6316], ["Si", 0.0743, 0.5317, 0.1855], ["O", 0.3712, 0.0456, 0.1194], ["Si", 0.0754, 0.8877, 0.5364], ["O", 0.3965, 0.1445, 0.357], ["O", 0.4874, 0.4804, 0.3402], ["O", 0.2607, 0.7951, 0.1118], ["O", 0.5366, 0.1082, 0.8356], ["O", 0.1286, 0.462, 0.0749], ["O", 0.9511, 0.109, 0.3342], ["O", 0.0168, 0.0061, 0.1559], ["O", 0.6674, 0.8132, 0.1791], ["O", 0.2378, 0.3626, 0.7013], ["O", 0.219, 0.2353, 0.073], ["O", 0.6757, 0.4822, 0.4425], ["O", 0.4529, 0.8397, 0.1915], ["O", 0.1044, 0.6592, 0.1797], ["O", 0.8065, 0.6695, 0.2669], ["Si", 0.5682, 0.8921, 0.1353], ["O", 0.8876, 0.0984, 0.5613], ["O", 0.3173, 0.3483, 0.3003], ["Si", 0.5737, 0.564, 0.4142], ["O", 0.1485, 0.9998, 0.5151], ["O", 0.7806, 0.9583, 0.684], ["O", 0.0536, 0.811, 0.0429], ["O", 0.8771, 0.5747, 0.6509], ["O", 0.8441, 0.6156, 0.055], ["O", 0.7772, 0.4759, 0.8982], ["O", 0.7635, 0.1332, 0.2196], ["O", 0.4159, 0.235, 0.698], ["O", 0.2543, 0.6049, 0.4592], ["O", 0.5838, 0.2506, 0.2242], ["O", 0.8253, 0.6753, 0.8352], ["O", 0.5995, 0.8944, 0.5806], ["Hf", 0.5409, 0.7539, 0.9048], ["Si", 0.3787, 0.7355, 0.1366], ["O", 0.2359, 0.9596, 0.2944], ["O", 0.3524, 0.6341, 0.2242], ["O", 0.521, 0.4545, 0.8365], ["O", 0.0346, 0.4271, 0.6516], ["Si", 0.1482, 0.4599, 0.7167], ["O", 0.5193, 0.6215, 0.5208], ["Si", 0.7562, 0.3894, 0.5022], ["Hf", 0.2685, 0.0946, 0.0076], ["Si", 0.1578, 0.6413, 0.5479], ["Hf", 0.6812, 0.4021, 0.7908], ["O", 0.6301, 0.8315, 0.7899], ["O", 0.723, 0.3715, 0.6319], ["O", 0.3228, 0.1049, 0.8533], ["O", 0.697, 0.8239, 0.3972], ["Hf", 0.5816, 0.41, 0.2068], ["O", 0.1541, 0.4731, 0.2793], ["O", 0.1827, 0.6422, 0.9752], ["Si", 0.8763, 0.062, 0.9023], ["Si", 0.4251, 0.181, 0.822], ["O", 0.3215, 0.4695, 0.9532]]}, "run_times": ["r²SCAN and HSE06 on the channel's crystal in our DFT code (8 atoms): 40 s on 16 vCPUs (AMD EPYC).", "melt, quench and vibrations of the glass with PET-MAD, 6 runs (111 atoms): 2,100 to 2,562 s each on 4 vCPUs (AMD EPYC).", "r²SCAN relaxation of the glass in our DFT code, 6 runs (111 atoms): 136 to 384 s each on 16 vCPUs (AMD EPYC, Intel Xeon).", "levels of the glass in our DFT code, once with HSE06 and twice with dielectric-dependent PBE0, 6 runs (111 atoms): 381 to 595 s each on 16 vCPUs (AMD EPYC, Intel Xeon).", "melt and quench of the insulator on the channel with PET-MAD, 10 runs (233 atoms): 739 to 1,615 s each on 16 vCPUs (AMD EPYC, Intel Xeon).", "r²SCAN relaxation of the stack in our DFT code, 10 runs (233 atoms): 182 to 507 s each on 16 vCPUs (AMD EPYC, Intel Xeon)."]}